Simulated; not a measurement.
{"formula": "Zr2IrAl3", "space_group": "R-3m", "property": "optical response and colour of a metal", "method": {"name": "r²SCAN", "program": "dft", "known_error": "In our tests on 21 metals, its reflectance near 633 nm missed the measured one by 4 percentage points in the median, but by 19 to 28 in copper, TiN and AuAl₂, and in an earlier test by 38 in VN."}, "notes": ["The spectrum is that of independent particles, without local fields or spin–orbit coupling. The free electrons' damping isn't calculated, but taken as 0.1 eV. The transitions between bands are smeared by 0.1 eV, and their lifetimes, which would smooth peaks and dips, are left out.", "A reflectance is a flat surface's at normal incidence, and the colour is that of its mirror reflection in daylight. They and ε are means over polarisations. The film is free-standing and has that mean ε, and the sunlight is AM1.5G. The sphere is far smaller than the wavelength, and a value for a range is a mean over photon energy.", "The lowest plasmon is taken as the first energy at which ε₁ rises through zero with an ε₂ under 2, or under 5 if that zero is sharp. The strongest peak of energy loss can lie far higher. Over 8 eV ε₁ often grazes zero, so the plasmon can be many eV wide, and another zero could have counted. Its energy hasn't been tested against measurement."], "values": {"unscreened_plasma_energy_of_free_electrons_eV": 3.9, "least_unscreened_plasma_energy_over_polarisations_eV": 3.6, "polarisation_of_plasmon_and_onset": "along c", "lowest_plasmon_eV": 18.04, "interband_onset_eV": null, "reflectance_percent": {"450 nm": 49, "550 nm": 57, "633 nm": 61, "650 nm": 60}, "permittivity_at_633_nm": {"ε1": -5.0, "ε2": 25}, "interband_ε2": {"0.5 eV": 63, "0.75 eV": 44, "1 eV": 40, "1.25 eV": 31, "1.5 eV": 30, "2 eV": 23, "3 eV": 9.7, "5 eV": 10}, "plasmonic_quality_−ε1/ε2_at_633_nm": 0.2, "colour_CIELAB": {"L*": 80, "a*": 1, "b*": 8, "C*": 8}, "sunlight_absorbed_by_an_opaque_piece_percent": 41, "daylight_through_a_10_nm_film_percent": 24, "width_of_hyperbolic_range_eV": 0.0, "absorption_of_a_small_sphere_in_water_um2_per_um3": {"400 to 700 nm": 18, "700 to 1350 nm": 4.6}, "mean_interband_ε2_from_800_to_2500_nm": 40}, "structure": {"cell": {"a": 5.277, "c": 12.694}, "sites": [["Zr", "6c", 0, 0, 0.371], ["Ir", "3a", 0, 0, 0], ["Al", "9d", 0.5, 0, 0.5]], "relaxed_in": "r²SCAN", "starting_structure": "a calculated one from the Alexandria database"}, "ground_state": {"method": "r²SCAN", "program": "dft", "energy_above_hull_meV_per_atom": 20, "magnetic_order": "none"}, "notes_on_the_results": {"notes": ["The free electrons' plasma energy is 3.90 eV (3.6 across c and 4.4 along c). The plasmon is given for light polarised along c, where the crystal conducts best. That polarisation's ε₁ first rises through zero at 0.79 eV, but with an ε₂ of 36 that is too damped to count as a plasmon. The lowest zero that is sharp, or has little loss, is the plasmon at 18.04 eV.", "Up to 8 eV, the mean ε₂ of the transitions between bands has a local peak of 11 at 5.4 eV. For light polarised along c, the ε₂ of the transitions between bands is already over 1 at 0.3 eV, the lowest energy that is looked at, so no onset is given. A clear window, in which it stays under 1 just above the plasmon, is looked for only where the plasmon lies under 5 eV.", "The absorption of a small sphere of it in water has no strong, clear peak between 0.5 and 5 eV, but rises to 43 μm² per μm³ by 5 eV. The sphere's plasmon needs ε₁ near −3.5 and a small ε₂.", "From 3.02 eV to 3.63 eV, ε₁ is negative for one polarisation and positive for another, and that is the widest of several such stretches. But to count as hyperbolic it has to be larger in size than ε₂ in both, and no such range is 0.05 eV wide. Within that stretch it comes nearest at 3.21 eV, where ε is 1.8 + 8.4i across c and −2.1 + 9.5i along c.", "The remaining notes are on the crystal's structure and ground state.", "Another structure of this formula, one from Alexandria in space group P6_3/mmc, lies 10 meV per atom below the crystal."]}, "run_times": {"this_property": ["r²SCAN single point with independent-particle optics (6 atoms, 676 k-points, 46 empty bands, k·p interpolation between the k-points): 12 min on 4 vCPUs (AMD EPYC)."]}}